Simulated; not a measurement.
{"formula": "Fe2RuZnN", "space_group": "P4/mmm", "property": "orbital make-up of the electronic states", "method": {"name": "r²SCAN, with Löwdin's projections of the states", "program": "our DFT code", "known_error": "In our tests on 61 crystals, our DFT code and VASP agreed within 0.05 eV on a centre and 1 point on a share nine times in ten, but another choice of orbitals often changes a share by 10 to 60% of itself, and typically moves a centre by 0.1 eV, or by 0.3 for an early metal's d and 0.7 for a metal's p."}, "notes": ["Our DFT code projects the states on free atoms' orbitals, made orthogonal by Löwdin's method, and our own script averages over energy, so counts and shares are approximate.", "A shell's centre is the mean energy of the middle 80% of its filled states, over all its element's atoms, and its marks are the means around their 10% and 90% points. Its count includes its share of the bonds, so a formally empty shell has one too.", "What a shell has below the lowest energy that is counted, as in the 2s bands of N, O and F, is left out, so its count can be short.", "In our tests against measurement (in arXiv:1505.05245 and arXiv:2007.11150), r²SCAN put the d states of Zn and Cd 1.6 to 3.2 eV too high.", "Energies are from the Fermi level, and states are counted down to −12 eV, or −17 for Zn 3d. A shell may have gaps between its marks, so its centre is a mean and needn't be a level. Weight in a distant band can pull a mark far out, and the centre too.", "Densities of states are of both spins, and are converged to about 5%, except beside narrow peaks and in dips. Those at the Fermi level are averaged over about 0.1 eV, so beside a steep edge they take in its tail.", "The rest of the states lies in shells that aren't named, such as most elements' outer s, or in no orbital, as between the atoms. Most metals' empty p shells aren't projected on, so their neighbours' counts and shares take in part of that weight.", "The remaining notes are on the crystal's structure and ground state.", "r²SCAN can give a metal moments that are too large, or that the real one lacks, and can choose the wrong order."], "structure": {"cell": {"a": 3.793, "c": 4.023}, "sites": [["Fe", "2e", 0, 0.5, 0.5], ["Ru", "1a", 0, 0, 0], ["Zn", "1c", 0.5, 0.5, 0], ["N", "1b", 0, 0, 0.5]], "relaxed_in": "r²SCAN", "starting_structure": "a calculated one from the Alexandria database"}, "values": {"filled_shells": {"Fe 3d": {"electrons_per_atom": 6.6, "centre_eV": -2.99, "lower_mark_eV": -5.8, "upper_mark_eV": -0.8}, "Ru 4d": {"electrons_per_atom": 7.4, "centre_eV": -2.77, "lower_mark_eV": -6.8, "upper_mark_eV": -0.6}, "Zn 3d": {"electrons_per_atom": 10.0, "centre_eV": -7.47, "lower_mark_eV": -7.7, "upper_mark_eV": -7.1}, "N 2p": {"electrons_per_atom": 4.2, "centre_eV": -7.2, "lower_mark_eV": -8.8, "upper_mark_eV": -3.7}}, "states_at_the_fermi_level_per_eV_per_atom": 0.55, "mean_states_per_eV_per_atom_in_ranges_from_the_fermi_level": {"−1.5 to 0 eV": 0.67, "−0.3 to 0 eV": 0.65, "0 to 0.3 eV": 0.63, "0 to 1.5 eV": 0.75}, "shares_at_the_fermi_level_percent": {"Fe 3d": 54, "Ru 4d": 31, "N 2p": 4, "the rest": 11}, "states_at_the_fermi_level_per_eV_per_atom_of_its_element": {"Fe 3d": 0.75, "Ru 4d": 0.85, "Zn 3d": 0.012, "N 2p": 0.098}}, "ground_state": {"method": "r²SCAN", "program": "our DFT code", "energy_above_hull_meV_per_atom": 86, "magnetic_order": "antiferromagnetic"}, "notes_on_the_results": {"notes": ["Within 1.5 eV of the Fermi level the density of states, per eV and atom and averaged over about 0.1 eV, is highest (1.14) at +1.35 eV. Within 1.5 eV of the Fermi level it is lowest (0.51) at −1.20 eV."]}, "run_times": {"this_property": ["Our DFT code, r²SCAN single point with density of states (10 atoms, 405 k-points, 2,312-point k-mesh for the density of states, spin-polarised): 22 s on 16 vCPUs (AMD EPYC)."]}}